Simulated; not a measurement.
{"film": "amorphous In–Ga–Zn oxide (In:Ga:Zn = 1:2:1)", "defect": "one added H", "series": "Added H atoms in amorphous In–Ga–Zn oxide (In:Ga:Zn = 1:2:1), from site to site", "method": "Plane-wave PAW DFT in our DFT code, at the one k-point (¼, ¼, ¼) and at the film's own fixed lattice. r²SCAN found the structures, with the middle of a smooth cutoff at 330 eV in the searches and then at 540 eV. HSE06, DD-PBE0 and HISS are single points at those structures, at 510 eV. DD-PBE0 has 1/ε∞ = 0.287 of exact exchange, by the film's calculated ε∞, and HISS is a double range-separated hybrid. An even number of electrons was relaxed without spin, and then tested for a lower magnetic state in r²SCAN, but in the hybrids only at saddles with a narrow gap. \"HSE06, relaxed\" is no single point, but has each structure converged again in HSE06. At each charge DFT relaxed starting structures about the site, and for a full shell that stayed there a learned potential proposed more. The lowest form at the site was taken, which needn't be the lowest in the cell. Where hops were searched, it then settled, step by step, into any lower minimum that it reaches with its electrons kept, either over less than 0.2 eV or, if that minimum is no hop away, by a way no higher than its lowest hop. Values are for the settled form unless they say otherwise. H was searched throughout one sphere, of radius 3.5 Å about an O, so its forms lie at different places. At +1 it's a hydroxyl. At −1 it was searched as H⁻ on metal, and separately as a hydroxyl beside two electrons that metals trap within 4.2 Å of the H, and a level takes the lower of those in each method unless it says otherwise. That second search mostly began by drawing two metals together as the O between them made way. It had no learned potential, hops or settling, so how fast its form arises is unknown, and charge 0 wasn't started from it. A hop moves an O or H by over 1.5 Å to another site, or changes what an H is bonded to. It keeps any trapped electrons at every minimum and saddle on its way, and in r²SCAN has a barrier back of at least 0.15 eV. Its barrier is r²SCAN's highest saddle over the start, with no zero-point energy or correction for images. Where it has several, those within 0.1 eV of that one were tested too, and some lower ones, as where its prefactor is large. Its rate adds the waiting time over any of them that lengthens the wait by a quarter or more in some method. An untested one may still be the slowest. A rate is along that one way, and counts no time in any minimum but the start. A hop's end may fall further. A single hop may be undone, so these aren't the activation energies of diffusion. Climbing-image nudged elastic bands (NEBs) ran towards the likeliest neighbouring minima. A saddle was sought at each hump, and any that converged was relaxed down both sides, until saddles, or NEBs with no hump, joined the two ends, or a few rounds had run. The lowest hops found are given, with each sort of end in turn. Rates are from harmonic transition-state theory with quantum modes and no thermal expansion, times Skodje and Truhlar's tunnelling factor for a parabolic barrier. A prefactor is one saddle's rate divided by exp(−barrier/kT), so it includes the zero-point energy, which the barrier leaves out. Every method's rate has r²SCAN's prefactor, in which any other mode within 15 cm⁻¹ of zero counts as 15. The modes are the whole cell's, at the lower cutoff. Structures and charges are r²SCAN's. In, Ga and Zn count as bonded to O within 2.65, 2.35 and 2.5 Å, and to H within 2.45, 2.2 and 2.25. A bond to O is broken or made if it passes that by 0.15 Å on both sides. Coordinates are in Å from the O, the vacant site, the H or the middle of two H.", "film's_making": "The film is modelled by 8 cubic, periodic and stoichiometric cells of 171 atoms, with no surface and no hydrogen of their own. A learned potential cooled each from a melt, at 10 K/ps from 1,900 to 700 K, at no pressure. r²SCAN relaxed the cells to zero pressure, though a cube keeps a shear stress of about 1 GPa, and aged them: it put a vacancy (neutral, and +2) or a proton at each O, or a hydride beside each metal atom, relaxed, undid that and relaxed again, and kept any form that was over 0.04 eV lower with no O–O or metal–metal bond. A wider search can still find lower ones. A sputtered or ALD film isn't made so, and its structure may differ.", "known_errors": "At 34 sites r²SCAN's search was repeated with twice the effort and another seed. Of their 50 lowest barriers, 37 stayed within 0.05 eV. The rest moved by a median of 24%, and three several-fold, mostly as the defect began in another form. At the full cutoff and with opposite finite differences, 12 hops' r²SCAN prefactors moved by 0.08 of a decade (root mean square; 20%), but the harmonic approximation itself wasn't tested. Converged again in cells eight times as large, in r²SCAN at the lower cutoff, 61 barriers moved by 0.10 eV (root mean square; 12% of their mean), and most where the defect rearranges the film widely. Nine more had saddles whose filled level lay over r²SCAN's conduction edge or within 0.3 eV of it, and at least four of those ionised. Even with their electrons kept at the defect, the nine fell by 25% on average (17% in HSE06 at those structures), and two by over 75%. At the same structures, 31 r²SCAN barriers differed in VASP by 0.05 eV (root mean square; 6%). Against the RPA at the same structures, 36 barriers of defects with H were on average 12% lower in r²SCAN, and 7 to 8% in HSE06 and DD-PBE0, while HISS's scattered by 12%. For 24 of bare vacancies, the root mean square difference was 5% in HSE06 and DD-PBE0, 10% in r²SCAN and 14% in HISS. ", "lab_check": "We found no measurement of single hops in a film, or of H⁻'s, so only H⁺'s long-range diffusion was tested. For H⁺ in crystalline In₂O₃, HSE06's diffusivity at 450 °C was 6 times the measured one, within our bar of 30 times, but its activation energy was 44% (0.21 eV) too high, which misses our bar of 25%. In amorphous InGaZnO₄, HSE06's diffusivity (a geometric mean of eight cells) was off from four measured ones by a factor of 12 (from the logarithms' root mean square), within the bar of 30, being about 12 times too low at 100 °C and 19 times too high at 400. Its activation energy was 54% (0.44 eV) over the slope through those four, which misses the bar of 25%, and the other methods' were 46 to 68% over. The search was widened after the first comparison, in which HSE06 had a factor of 14 and 61%. The four are from one study, by way of a later paper's figure, of films rich in H whose ratio we took to be 1:1:1, and don't lie on one line: deuterium's slope up to 200 °C is 0.89 eV, and H's from 300 °C is 1.29. In crystalline ZnO, where we set no bar as measured slopes disagree, HSE06's diffusivity at 300 °C was about 85 times two measured ones, which traps may lower. Models of films' anneals and transistors' drift that were built on like calculations have missed their tests against measurements.", "cell": {"atoms": "In18 Ga36 Zn18 O99", "side_Å": 12.88, "film's_density_g/cm³": 5.66}, "site": "cell 2, site 80, an O that was chosen at random, apart from its cell's others", "charges": [{"charge": "+1", "start": {"hydrogen_is": "a hydroxyl", "hydrogen": [{"nearest_O_Å": 0.978, "next_O_Å": 2.04, "between_those_O_Å": 2.95, "nearest_O's_metals": "Ga at 2.07 Å (5 O), In at 2.23 Å (6 O), In at 2.25 Å (5 O)", "Bader_charge_e": 0.61}]}, "search": "34 relaxations at neighbouring places, 42 NEBs and 51 saddles", "hops": [{"hop": "the proton moves to another O", "saddles_on_the_way": 4, "H_moves_Å": [2.95], "film's_change": {"furthest_move": "Zn by 1.30 Å", "move_over_0.5_Å": "1 Zn, 3 O and 1 In", "bonds_broken": "2 Ga–O and 2 Zn–O", "bonds_made": "1 In–O, 1 Ga–O and 2 Zn–O"}, "saddle": {"its_unstable_mode_moves_most": "H", "hydrogen": [{"nearest_O_Å": 1.157, "next_O_Å": 1.31, "between_those_O_Å": 2.45, "nearest_O's_metals": "Ga at 1.91 Å (5 O), Zn at 1.97 Å (4 O), Zn at 1.99 Å (4 O)", "Bader_charge_e": 0.63}], "atoms_within_3.5_Å_of_the_moving_H_xyz": "H 0.00 0.00 0.00; O -0.05 -0.05 1.15; O -0.18 0.26 -1.27; Zn -0.34 1.89 1.07; Ga 1.69 -0.55 1.75; In -2.33 -0.27 -0.87; O 2.32 0.98 0.71; Ga 0.88 -0.63 -2.57; O -2.67 0.54 1.06; Zn -1.43 -0.53 2.51; O -0.95 2.77 -0.55; O -1.75 -2.31 -0.76; Ga -0.38 2.08 -2.23; O 2.53 -1.71 0.58; O 0.97 -2.40 -1.97; O 2.70 -0.08 -2.18", "imaginary_wavenumber_cm⁻¹": 644}, "end": {"hydrogen_is": "a hydroxyl", "hydrogen": [{"nearest_O_Å": 0.993, "next_O_Å": 1.8, "between_those_O_Å": 2.78, "nearest_O's_metals": "Ga at 1.93 Å (5 O), Zn at 1.97 Å (4 O), Zn at 2.16 Å (5 O)", "Bader_charge_e": 0.62}]}, "end_over_the_start_eV": {"r²SCAN": 0.71, "HSE06": 0.54, "DD-PBE0": 0.49, "HISS": 0.34, "HSE06, relaxed": 0.55}, "barrier_eV": {"r²SCAN": 0.88, "HSE06": 0.88, "DD-PBE0": 0.9, "HISS": 0.97, "HSE06, relaxed": 0.88}, "barrier's_range_across_methods": {"eV": 0.09, "percent_of_their_mean": 10}, "repeats": [{"method": "Exact exchange with RPA correlation in our DFT code, on r²SCAN's orbitals, with a screening cutoff of 200 eV and at the same k-point and structures. The program warns of so coarse a mesh, but in one InGaZnO₄ cell a 2×2×2 one moved a level and two barriers by under 0.01 eV (about 1% of a barrier).", "barrier_eV": 0.94}], "zero-point_change_eV": -0.11, "other_saddles_that_slow_it": [{"over_r²SCAN's_highest_eV": {"r²SCAN": -0.06, "HSE06": -0.15, "DD-PBE0": -0.19, "HISS": -0.28}, "imaginary_wavenumber_cm⁻¹": 85, "zero-point_change_eV": 0.03, "prefactor_THz": {"100 °C": 1.5, "250 °C": 1.7, "400 °C": 1.8}}, {"over_r²SCAN's_highest_eV": {"r²SCAN": -0.07, "HSE06": -0.09, "DD-PBE0": -0.1, "HISS": -0.07}, "imaginary_wavenumber_cm⁻¹": 70, "zero-point_change_eV": -0.01, "prefactor_THz": {"100 °C": 15.0, "250 °C": 15.0, "400 °C": 15.0}}], "rates": {"100 °C": {"prefactor_THz": 180.0, "log10_of_the_rate_per_second": {"r²SCAN": 1.1, "HSE06": 1.9, "DD-PBE0": 1.8, "HISS": 0.8, "HSE06, relaxed": 1.9}, "range_in_decades": 1.1, "H's_rate_over_D's": 1.1}, "250 °C": {"prefactor_THz": 68.0, "log10_of_the_rate_per_second": {"r²SCAN": 4.3, "HSE06": 4.8, "DD-PBE0": 4.8, "HISS": 4.2, "HSE06, relaxed": 4.9}, "range_in_decades": 0.7, "H's_rate_over_D's": 1.1}, "400 °C": {"prefactor_THz": 40.0, "log10_of_the_rate_per_second": {"r²SCAN": 6.1, "HSE06": 6.5, "DD-PBE0": 6.5, "HISS": 6.0, "HSE06, relaxed": 6.5}, "range_in_decades": 0.5, "H's_rate_over_D's": 1.1}}, "notes": ["Its rates, and H's over D's (in r²SCAN), count the other saddles given too, while the barrier and the prefactor beside them are those of r²SCAN's highest alone. A height over it is from single points at both saddles, as the search left them, with spin tested only at a narrow gap. Relaxed HSE06 takes HSE06's."]}, {"hop": "the proton moves to another O", "saddles_on_the_way": 1, "H_moves_Å": [2.66], "film's_change": {"furthest_move": "Zn by 1.31 Å", "move_over_0.5_Å": "1 Zn, 2 O and 1 Ga", "bonds_broken": "1 Ga–O and 2 Zn–O", "bonds_made": "1 Ga–O and 2 Zn–O"}, "saddle": {"its_unstable_mode_moves_most": "H", "hydrogen": [{"nearest_O_Å": 0.983, "next_O_Å": 1.99, "between_those_O_Å": 2.71, "nearest_O's_metals": "Ga at 1.88 Å (4 O), Ga at 1.94 Å (4 O)", "Bader_charge_e": 0.6}], "atoms_within_3.5_Å_of_the_moving_H_xyz": "H 0.00 0.00 0.00; O -0.53 0.57 -0.61; O 1.97 -0.26 0.04; O -0.35 -1.23 1.64; Ga -0.77 1.96 0.64; Ga -0.08 -0.55 -2.14; O 0.14 -2.22 -1.27; In 1.18 -2.30 0.55; Zn -2.29 -0.58 1.46; O -1.37 1.16 2.17; Ga 2.29 1.09 1.24; O 0.98 2.47 1.02; O -2.60 -1.80 -0.39; O 1.44 -0.01 -2.91; O -1.72 -0.99 -2.74; In -0.02 -0.02 3.39; O -3.40 0.53 0.27", "imaginary_wavenumber_cm⁻¹": 445}, "end": {"hydrogen_is": "a hydroxyl", "hydrogen": [{"nearest_O_Å": 1.036, "next_O_Å": 1.48, "between_those_O_Å": 2.51, "nearest_O's_metals": "Ga at 1.87 Å (4 O), Ga at 1.91 Å (4 O)", "Bader_charge_e": 0.62}]}, "end_over_the_start_eV": {"r²SCAN": 0.78, "HSE06": 0.78, "DD-PBE0": 0.79, "HISS": 0.87, "HSE06, relaxed": 0.78}, "barrier_eV": {"r²SCAN": 1.02, "HSE06": 1.01, "DD-PBE0": 1.01, "HISS": 1.04, "HSE06, relaxed": 1.02}, "barrier's_range_across_methods": {"eV": 0.03, "percent_of_their_mean": 3}, "zero-point_change_eV": -0.02, "rates": {"100 °C": {"prefactor_THz": 12.0, "log10_of_the_rate_per_second": {"r²SCAN": -0.7, "HSE06": -0.5, "DD-PBE0": -0.5, "HISS": -0.9, "HSE06, relaxed": -0.7}, "range_in_decades": 0.4, "H's_rate_over_D's": 1.4}, "250 °C": {"prefactor_THz": 12.0, "log10_of_the_rate_per_second": {"r²SCAN": 3.3, "HSE06": 3.4, "DD-PBE0": 3.4, "HISS": 3.1, "HSE06, relaxed": 3.2}, "range_in_decades": 0.3, "H's_rate_over_D's": 1.4}, "400 °C": {"prefactor_THz": 12.0, "log10_of_the_rate_per_second": {"r²SCAN": 5.4, "HSE06": 5.5, "DD-PBE0": 5.5, "HISS": 5.3, "HSE06, relaxed": 5.4}, "range_in_decades": 0.2, "H's_rate_over_D's": 1.3}}}, {"hop": "the proton moves to another O", "saddles_on_the_way": 4, "H_moves_Å": [3.38], "film's_change": {"furthest_move": "O by 1.11 Å", "move_over_0.5_Å": "4 O and 1 Zn", "bonds_broken": "3 Ga–O and 1 Zn–O", "bonds_made": "2 Ga–O and 1 Zn–O"}, "saddle": {"its_unstable_mode_moves_most": "H", "hydrogen": [{"nearest_O_Å": 1.22, "next_O_Å": 1.24, "between_those_O_Å": 2.44, "nearest_O's_metals": "Ga at 1.89 Å (5 O), Zn at 1.95 Å (4 O), Zn at 2.07 Å (5 O)", "Bader_charge_e": 0.61}], "atoms_within_3.5_Å_of_the_moving_H_xyz": "H 0.00 0.00 0.00; O 0.33 0.85 0.80; O -0.67 -0.72 -0.76; In -1.70 1.10 -1.24; Zn -0.97 -2.17 0.58; O 0.37 1.66 -1.89; Ga 2.14 0.53 1.27; Zn -0.50 0.37 2.50; Zn 0.69 2.72 -0.04; O -2.41 1.68 0.57; O -1.29 -1.37 2.37; Ga -0.26 -1.89 -2.37; O 0.76 -2.77 1.06; O 3.02 -0.55 0.08; O 1.45 -1.14 -2.53; O 1.47 -0.51 2.82; O 2.62 2.13 0.22; Ga 1.40 0.64 -3.09", "imaginary_wavenumber_cm⁻¹": 918}, "end": {"hydrogen_is": "a hydroxyl", "hydrogen": [{"nearest_O_Å": 0.973, "next_O_Å": 2.33, "between_those_O_Å": 2.81, "nearest_O's_metals": "Ga at 2.03 Å (5 O), Zn at 2.06 Å (4 O), In at 2.25 Å (5 O)", "Bader_charge_e": 0.6}]}, "end_over_the_start_eV": {"r²SCAN": 0.67, "HSE06": 0.62, "DD-PBE0": 0.61, "HISS": 0.6, "HSE06, relaxed": 0.62}, "barrier_eV": {"r²SCAN": 1.09, "HSE06": 1.09, "DD-PBE0": 1.12, "HISS": 1.24, "HSE06, relaxed": 1.07}, "barrier's_range_across_methods": {"eV": 0.18, "percent_of_their_mean": 16}, "zero-point_change_eV": -0.12, "rates": {"100 °C": {"prefactor_THz": 850.0, "log10_of_the_rate_per_second": {"r²SCAN": 0.3, "HSE06": 0.2, "DD-PBE0": -0.2, "HISS": -1.8, "HSE06, relaxed": 0.5}, "range_in_decades": 2.4, "H's_rate_over_D's": 4.6}, "250 °C": {"prefactor_THz": 240.0, "log10_of_the_rate_per_second": {"r²SCAN": 3.9, "HSE06": 3.9, "DD-PBE0": 3.6, "HISS": 2.4, "HSE06, relaxed": 4.1}, "range_in_decades": 1.7, "H's_rate_over_D's": 3.0}, "400 °C": {"prefactor_THz": 130.0, "log10_of_the_rate_per_second": {"r²SCAN": 6.0, "HSE06": 5.9, "DD-PBE0": 5.7, "HISS": 4.8, "HSE06, relaxed": 6.1}, "range_in_decades": 1.3, "H's_rate_over_D's": 2.3}}}, {"hop": "the proton moves to another O", "saddles_on_the_way": 2, "at_the_highest": "H turns on its O", "H_moves_Å": [4.2], "film's_change": {"furthest_move": "Zn by 1.56 Å", "move_over_0.5_Å": "1 Zn, 2 O and 1 Ga", "bonds_broken": "2 Ga–O and 2 Zn–O", "bonds_made": "2 Ga–O and 2 Zn–O"}, "saddle": {"its_unstable_mode_moves_most": "H", "hydrogen": [{"nearest_O_Å": 0.974, "next_O_Å": 2.23, "between_those_O_Å": 2.93, "nearest_O's_metals": "Ga at 1.87 Å (4 O), In at 2.24 Å (4 O)", "Bader_charge_e": 0.59}], "atoms_within_3.5_Å_of_the_moving_H_xyz": "H 0.00 0.00 0.00; O 0.09 0.72 -0.65; Ga 0.32 2.09 0.60; O -1.87 -0.76 0.96; O 0.81 -1.88 1.11; In -0.78 -2.28 -0.16; O 0.14 1.20 2.19; In 1.21 0.15 -2.50; O 2.73 0.17 1.29; O -1.76 -1.62 -1.87; O 1.03 -1.96 -2.18; Ga -1.95 0.16 -2.47; In -1.86 0.63 2.57; Ga 2.63 -1.65 0.96; Zn 0.11 -1.72 2.97; O -1.13 3.23 0.35; O 2.90 0.79 -1.68", "imaginary_wavenumber_cm⁻¹": 319}, "end": {"hydrogen_is": "a hydroxyl", "hydrogen": [{"nearest_O_Å": 0.983, "next_O_Å": 1.99, "between_those_O_Å": 2.89, "nearest_O's_metals": "Ga at 1.91 Å (4 O), In at 2.36 Å (4 O), In at 2.52 Å (5 O)", "Bader_charge_e": 0.6}]}, "end_over_the_start_eV": {"r²SCAN": 0.96, "HSE06": 1.0, "DD-PBE0": 1.01, "HISS": 1.09, "HSE06, relaxed": 1.0}, "barrier_eV": {"r²SCAN": 1.16, "HSE06": 1.21, "DD-PBE0": 1.25, "HISS": 1.39, "HSE06, relaxed": 1.21}, "barrier's_range_across_methods": {"eV": 0.23, "percent_of_their_mean": 19}, "zero-point_change_eV": -0.06, "rates": {"100 °C": {"prefactor_THz": 140.0, "log10_of_the_rate_per_second": {"r²SCAN": -1.5, "HSE06": -2.2, "DD-PBE0": -2.7, "HISS": -4.6, "HSE06, relaxed": -2.2}, "range_in_decades": 3.1, "H's_rate_over_D's": 1.3}, "250 °C": {"prefactor_THz": 110.0, "log10_of_the_rate_per_second": {"r²SCAN": 2.9, "HSE06": 2.4, "DD-PBE0": 2.0, "HISS": 0.7, "HSE06, relaxed": 2.4}, "range_in_decades": 2.2, "H's_rate_over_D's": 1.3}, "400 °C": {"prefactor_THz": 100.0, "log10_of_the_rate_per_second": {"r²SCAN": 5.4, "HSE06": 4.9, "DD-PBE0": 4.7, "HISS": 3.6, "HSE06, relaxed": 5.0}, "range_in_decades": 1.7, "H's_rate_over_D's": 1.3}}}]}, {"charge": "−1", "start": {"hydrogen_is": "H on metal", "hydrogen": [{"nearest_O_Å": 2.53, "its_metals": "Zn at 1.59 Å (3 O), Ga at 1.79 Å (4 O)", "Bader_charge_e": -0.45}]}, "search": "22 relaxations at neighbouring places, 13 NEBs and 17 saddles", "ionising": "It can give electrons to the conduction band, as it becomes a hydroxyl. In r²SCAN the lowest such way found has its top 1.42 eV over the start. That is only an upper bound, and has no rate, since the band lies well over its true edge at this k-point.", "hops": [{"hop": "H moves among the metals", "saddles_on_the_way": 1, "H_moves_Å": [3.25], "film's_change": {"furthest_move": "O by 0.95 Å", "move_over_0.5_Å": "4 O, 2 Zn and 1 Ga", "bonds_broken": "1 In–O and 3 Zn–O", "bonds_made": "2 Ga–O and 3 Zn–O"}, "saddle": {"its_unstable_mode_moves_most": "H", "hydrogen": [{"nearest_O_Å": 2.368, "its_metals": "Zn at 1.55 Å (3 O)", "Bader_charge_e": -0.38}], "atoms_within_3.5_Å_of_the_moving_H_xyz": "H 0.00 0.00 0.00; Zn 1.18 0.12 1.00; Zn 0.37 2.01 -1.16; O -1.27 2.00 -0.02; Ga -2.04 0.75 1.10; O -2.27 -0.95 0.60; O 1.60 -1.69 1.41; O 2.29 1.39 -0.63; Ga -0.62 -0.65 -2.83; O -0.28 1.10 -2.76; O -1.50 -1.84 -1.82; O 1.86 1.67 2.04; O 1.17 -1.34 -2.81", "imaginary_wavenumber_cm⁻¹": 124}, "end": {"hydrogen_is": "H on metal", "hydrogen": [{"nearest_O_Å": 2.533, "its_metals": "Zn at 1.65 Å (3 O), Zn at 1.72 Å (4 O)", "Bader_charge_e": -0.44}]}, "end_over_the_start_eV": {"r²SCAN": 0.37, "HSE06": 0.41, "DD-PBE0": 0.43, "HISS": 0.52, "HSE06, relaxed": 0.4}, "barrier_eV": {"r²SCAN": 0.72, "HSE06": 0.75, "DD-PBE0": 0.76, "HISS": 0.78, "HSE06, relaxed": 0.74}, "barrier's_range_across_methods": {"eV": 0.06, "percent_of_their_mean": 8}, "repeats": [{"method": "Exact exchange with RPA correlation in our DFT code, on r²SCAN's orbitals, with a screening cutoff of 200 eV and at the same k-point and structures. The program warns of so coarse a mesh, but in one InGaZnO₄ cell a 2×2×2 one moved a level and two barriers by under 0.01 eV (about 1% of a barrier).", "barrier_eV": 0.8}], "zero-point_change_eV": -0.03, "rates": {"100 °C": {"prefactor_THz": 8.0, "log10_of_the_rate_per_second": {"r²SCAN": 3.2, "HSE06": 2.8, "DD-PBE0": 2.7, "HISS": 2.4, "HSE06, relaxed": 2.9}, "range_in_decades": 0.8, "H's_rate_over_D's": 1.3}, "250 °C": {"prefactor_THz": 6.9, "log10_of_the_rate_per_second": {"r²SCAN": 5.9, "HSE06": 5.7, "DD-PBE0": 5.5, "HISS": 5.3, "HSE06, relaxed": 5.7}, "range_in_decades": 0.6, "H's_rate_over_D's": 1.2}, "400 °C": {"prefactor_THz": 6.5, "log10_of_the_rate_per_second": {"r²SCAN": 7.4, "HSE06": 7.2, "DD-PBE0": 7.1, "HISS": 7.0, "HSE06, relaxed": 7.3}, "range_in_decades": 0.4, "H's_rate_over_D's": 1.1}}}, {"hop": "H moves among the metals", "saddles_on_the_way": 3, "H_moves_Å": [4.74], "film's_change": {"furthest_move": "O by 1.51 Å", "move_over_0.5_Å": "5 O, 2 Zn and 1 Ga", "bonds_broken": "3 In–O, 1 Ga–O and 3 Zn–O", "bonds_made": "1 In–O, 3 Ga–O and 4 Zn–O"}, "saddle": {"its_unstable_mode_moves_most": "H", "hydrogen": [{"nearest_O_Å": 2.161, "its_metals": "In at 1.75 Å (3 O), Ga at 2.12 Å (4 O)", "Bader_charge_e": -0.42}], "atoms_within_3.5_Å_of_the_moving_H_xyz": "H 0.00 0.00 0.00; In -0.26 -1.14 1.30; Ga 1.95 0.55 -0.61; O 0.68 0.89 -1.85; O -0.13 2.20 0.86; O 2.09 -1.22 -0.22; Ga -1.90 1.54 0.58; O -2.08 -0.13 1.42; Zn -0.53 -0.57 -2.75; O -0.62 -2.99 0.39; O 1.46 -1.29 2.44; In 1.16 -3.05 -0.77; O -3.08 1.14 -0.84; O 2.81 1.85 0.45; O 0.30 -2.28 -2.62", "imaginary_wavenumber_cm⁻¹": 188}, "end": {"hydrogen_is": "H on metal", "hydrogen": [{"nearest_O_Å": 2.353, "its_metals": "In at 1.81 Å (4 O), In at 2.05 Å (5 O)", "Bader_charge_e": -0.45}]}, "end_over_the_start_eV": {"r²SCAN": 0.63, "HSE06": 0.57, "DD-PBE0": 0.59, "HISS": 0.65}, "barrier_eV": {"r²SCAN": 1.31, "HSE06": 1.26, "DD-PBE0": 1.29, "HISS": 1.41, "HSE06, relaxed": 1.25}, "barrier's_range_across_methods": {"eV": 0.16, "percent_of_their_mean": 12}, "zero-point_change_eV": -0.06, "rates": {"100 °C": {"prefactor_THz": 56.0, "log10_of_the_rate_per_second": {"r²SCAN": -3.9, "HSE06": -3.3, "DD-PBE0": -3.7, "HISS": -5.3, "HSE06, relaxed": -3.2}, "range_in_decades": 2.2, "H's_rate_over_D's": 1.3}, "250 °C": {"prefactor_THz": 44.0, "log10_of_the_rate_per_second": {"r²SCAN": 1.1, "HSE06": 1.5, "DD-PBE0": 1.2, "HISS": 0.0, "HSE06, relaxed": 1.6}, "range_in_decades": 1.6, "H's_rate_over_D's": 1.2}, "400 °C": {"prefactor_THz": 40.0, "log10_of_the_rate_per_second": {"r²SCAN": 3.8, "HSE06": 4.1, "DD-PBE0": 3.9, "HISS": 3.0, "HSE06, relaxed": 4.2}, "range_in_decades": 1.2, "H's_rate_over_D's": 1.2}}, "notes": ["At the end, relaxing in HSE06 led to another structure, with a move of 0.6 Å, so that has no value."]}]}], "note_on_the_runs": "A run of rough relaxations has up to four, with the time of all and the steps of the longest.", "run_times": ["rough r²SCAN relaxations of a search, in our DFT code, 16 runs (172 atoms): 153 to 533 s each on 8 vCPUs (AMD EPYC).", "rough r²SCAN bands, with their saddles and descents, in our DFT code, 55 runs (172 atoms): 119 to 2,804 s each on 8 vCPUs (AMD EPYC).", "r²SCAN saddle search and single point, in our DFT code, 7 runs (172 atoms): 252 to 537 s each on 8 vCPUs (AMD EPYC, Intel Xeon).", "single points in HSE06, DD-PBE0, HISS, with the search for lower states, in our DFT code, 2 runs (172 atoms): 39 to 42 s each on one H100.", "HSE06 saddle search and single point, in our DFT code (172 atoms): 34 s on one H100.", "r²SCAN relaxation and single point, in our DFT code, 6 runs (172 atoms): 249 to 357 s each on 8 vCPUs (AMD EPYC, Intel Xeon).", "HSE06 relaxation and single point, in our DFT code (172 atoms): 30 s on one H100.", "the whole cell's rough r²SCAN force constants, by finite differences, in our DFT code, 7 runs (172 atoms): 186 to 245 s each on one H200.", "the whole cell's rough r²SCAN force constants, by finite differences, in our DFT code, 4 runs (172 atoms): 187 to 231 s each on one H100.", "single points in HSE06, DD-PBE0, HISS, with the search for lower states, in our DFT code, 10 runs (172 atoms): 44 to 55 s each on one H200.", "HSE06 saddle search and single point, in our DFT code, 5 runs (172 atoms): 31 to 49 s each on one H200.", "HSE06 relaxation and single point, in our DFT code, 5 runs (172 atoms): 26 to 32 s each on one H200.", "single point with r²SCAN, then the RPA, in our DFT code, 3 runs (172 atoms): 86 to 87 s each on one H200.", "single point with r²SCAN, then the RPA, in our DFT code (172 atoms): 94 s on one H100.", "single points in r²SCAN, HSE06, DD-PBE0, HISS, with the search for lower states, in our DFT code, 6 runs (172 atoms): 41 to 76 s each on one H100."]}